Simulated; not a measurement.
{"material": "amorphous SiO₂/largely crystalline HfO₂ with an oxide layer of 75% Ca and 25% Nb", "family": "dipole layers between amorphous silica and largely crystalline hafnia", "design": {"dopant": "Nb", "codopant": "Ca", "share": 75}, "added_cations_1e14_per_cm2": {"Ca": 5.44, "Nb": 1.81}, "method": "Learned potentials made this structure. NEP89 quenched the two films, and PET-MAD relaxed them, and then, with every mass set to 25 u, melted the middle of the stack at 5000 K, held it at 3200 K for 4.5 ps, cooled it to 1400 K in 9 ps and then to 100 K, and relaxed it. r²SCAN at 500 eV (PAW, Γ point, dipole correction) then relaxed it for up to 12 steps, towards 0.12 eV/Å. Atoms tagged 0 stayed where the potentials put them, and those tagged 2 moved as one body. The undoped stacks' and crystalline oxides' values were calculated beforehand in the DFT code, with the same PAW files. A threshold shift is the vacuum step of a blank, which is the same stack with a layer of HfO₂, less this stack's.", "check_against_measurements": "This method missed its check: for six elements, differences between mean shifts were 0.32 V off, where 0.25 was allowed and predicting no change gives 0.44. That supports a large change's direction, and not its size. The other quantities are unchecked. No measured shift was compared for Ca. No measured shift was compared for Nb.", "limits": "There is no silicon channel, gate metal or fixed charge, and the layer was put at the interface by hand. The potentials have no explicit long-range electrostatics. PET-MAD's energies favour large dipoles more than r²SCAN's do, so it probably exaggerates differences between layers. The slab's free faces can set its gap. The melt's height is fixed by an assumed volume for each oxide, which the added thickness mostly repeats.", "note": "This is one small glass. Its step scatters from glass to glass by 0.6 to 1.2 V, depending on the layer, so only the mean of many is a prediction. A state's shares are as the DFT code divides it among the atoms, and another division would give other shares.", "zero_of_the_shifts": "The blank only adds HfO₂ to HfO₂, which should shift nothing, yet its vacuum step lies 0.26 ± 0.05 V from that of the stack with no layer, for an unknown cause. So the zero of these shifts is unsure by about that much, and those from the blank were mostly more negative than the measured ones.", "threshold_shift_of_all_cells_V": {"mean": -0.777, "standard_error": 0.077, "cells": 128, "mean_from_the_stack_with_no_layer": -0.513}, "r2SCAN": {"vacuum_step_hafnia_less_silica_eV": -0.794, "slab_gap_eV": 3.992, "highest_filled_state_shares": {"Si": 0.04, "O": 0.94, "Hf": 0.0, "Nb": 0.0, "Ca": 0.01}, "lowest_empty_state_shares": {"Si": 0.02, "O": 0.35, "Hf": 0.03, "Nb": 0.59, "Ca": 0.01}, "threshold_shift_V": -0.472, "largest_force_left_eV_per_angstrom": 0.106, "dopants": {"Ca": {"effective_coordination_number": 4.83, "oxygen_bond_angstrom": 2.357, "share_of_its_oxygens_on_Si": 0.63, "share_of_its_oxygens_on_Hf": 0.26}, "Nb": {"effective_coordination_number": 4.08, "oxygen_bond_angstrom": 1.869, "share_of_its_oxygens_on_Si": 0.22, "share_of_its_oxygens_on_Hf": 0.56}}, "Si_O_Si_bridges": 43, "oxygens_on_one_Si": 10, "O_O_bonds": 0}, "structure_from_the_learned_potentials": {"cell_angstrom": [10.5, 10.5, 29.0], "elements": "Si O Si O O O O O O Si O O Si O O O Si O O O Si O O O Si O O O O O Si O Si Si Si Si Si Si O O O O O Si Si O O O Si O O Si O Si Si O O Si O Si O O O O Si O O O O O Si O O O O Hf O O O O Hf O O Hf O Hf Hf O O O O O Hf O Hf O Hf O Hf Hf Hf O Hf O Hf O Hf O Hf O O Hf O O Hf O Hf O O O O O O Hf Hf Hf Hf O O O O Hf O O O O O O O O O Hf O O Nb O Ca O O Nb O Ca O O Ca O O O O Ca O Ca Ca", "tags": "1101011001111011100000001111101011110001110010010010100110011011100100011222211212221212111121121112121222112221121122111211122112222222111122121111111111111111111", "positions_angstrom": [[7.727, 8.784, 14.59], [9.856, 2.293, 14.072], [9.562, 9.841, 6.583], [10.195, 7.784, 11.902], [8.583, 8.67, 5.974], [10.257, 3.071, 11.67], [1.942, 1.646, 12.262], [3.155, 3.699, 8.138], [9.185, 4.072, 5.878], [2.586, 5.551, 11.328], [2.484, 0.002, 10.379], [1.362, 8.313, 9.8], [8.12, 7.92, 9.7], [2.905, 9.26, 7.87], [4.069, 8.432, 10.115], [6.202, 3.172, 10.418], [2.773, 9.078, 9.504], [1.441, 1.63, 7.573], [7.373, 2.01, 6.057], [2.531, 6.176, 7.588], [7.741, 3.559, 6.509], [5.068, 5.57, 7.867], [2.299, 7.861, 5.647], [6.284, 1.317, 8.329], [2.278, 0.027, 12.031], [1.505, 2.766, 9.854], [9.531, 7.127, 9.486], [5.269, 2.816, 12.836], [6.433, 0.097, 11.346], [8.574, 0.166, 7.599], [7.975, 0.269, 10.938], [7.752, 3.458, 8.164], [7.525, 6.45, 12.556], [7.108, 2.449, 9.244], [6.401, 3.646, 12.069], [9.218, 2.24, 12.617], [7.122, 0.737, 7.072], [2.515, 6.272, 5.97], [0.587, 4.054, 7.593], [3.731, 10.268, 12.638], [7.82, 3.056, 12.593], [3.555, 5.465, 10.033], [2.121, 0.061, 5.669], [1.067, 1.28, 6.004], [0.114, 8.55, 13.258], [4.037, 5.784, 5.493], [10.129, 0.573, 5.67], [1.114, 5.951, 10.786], [3.575, 5.255, 8.422], [0.416, 9.106, 7.094], [6.368, 5.263, 12.261], [7.108, 8.424, 6.673], [8.684, 5.807, 13.403], [5.492, 5.781, 6.307], [1.964, 9.177, 6.544], [8.481, 9.431, 10.182], [6.96, 7.828, 13.411], [1.657, 3.068, 8.31], [7.347, 8.009, 8.233], [1.318, 2.906, 11.42], [7.391, 7.184, 10.989], [6.373, 9.893, 6.514], [3.185, 6.437, 12.57], [2.308, 4.069, 11.967], [0.308, 7.319, 10.468], [0.985, 2.749, 5.295], [1.237, 5.369, 5.422], [8.235, 1.593, 9.993], [6.233, 7.219, 6.041], [6.572, 4.59, 5.981], [0.334, 4.105, 5.992], [8.974, 0.688, 12.166], [4.149, 9.523, 19.31], [2.293, 8.182, 21.884], [0.53, 3.248, 23.699], [4.042, 7.068, 22.171], [5.787, 5.662, 21.685], [0.579, 1.502, 19.946], [4.0, 1.549, 20.056], [7.546, 0.442, 23.636], [5.762, 0.256, 19.602], [4.038, 3.252, 23.698], [0.536, 0.44, 23.642], [4.036, 1.817, 22.173], [7.47, 4.305, 19.709], [0.542, 7.065, 22.178], [9.234, 5.368, 19.571], [7.534, 3.251, 23.695], [7.634, 2.699, 16.131], [9.398, 6.733, 18.026], [0.534, 9.481, 19.915], [0.51, 4.324, 19.781], [9.284, 4.401, 23.272], [1.551, 0.224, 15.324], [5.774, 5.542, 19.507], [2.28, 0.405, 21.688], [9.246, 0.152, 19.521], [5.778, 7.095, 18.032], [7.486, 2.852, 18.14], [2.284, 4.4, 23.273], [2.269, 0.076, 19.621], [5.786, 2.933, 21.878], [0.514, 8.038, 18.482], [4.034, 5.692, 23.639], [0.532, 1.815, 22.17], [4.048, 8.5, 23.699], [7.738, 7.938, 18.005], [0.525, 6.814, 20.085], [5.787, 4.402, 23.267], [7.541, 8.501, 23.697], [5.792, 8.185, 21.876], [3.88, 7.921, 17.852], [9.249, 4.052, 17.954], [9.285, 5.661, 21.692], [2.301, 5.387, 19.578], [3.587, 6.983, 15.82], [9.295, 9.653, 23.268], [9.295, 8.183, 21.884], [4.083, 4.283, 19.896], [2.069, 9.308, 17.865], [5.734, 1.513, 18.063], [0.546, 8.498, 23.705], [0.408, 2.738, 16.323], [4.083, 2.899, 18.424], [0.482, 2.876, 18.257], [7.537, 1.817, 22.166], [5.795, 9.65, 23.268], [7.576, 6.829, 19.942], [3.992, 6.807, 19.921], [5.789, 0.408, 21.685], [7.533, 5.694, 23.644], [7.542, 7.068, 22.172], [4.038, 0.442, 23.641], [2.283, 2.929, 21.887], [9.29, 0.408, 21.681], [2.278, 5.657, 21.689], [2.152, 6.768, 18.062], [7.221, 10.299, 14.73], [2.416, 1.356, 18.043], [1.058, 7.666, 14.257], [0.536, 5.69, 23.649], [2.293, 9.651, 23.273], [7.545, 1.508, 20.02], [9.284, 2.935, 21.879], [2.952, 0.268, 16.446], [1.043, 9.748, 12.677], [9.238, 4.186, 15.317], [5.684, 4.097, 17.948], [9.239, 1.482, 18.065], [2.51, 6.481, 14.449], [7.33, 9.544, 19.226], [9.436, 0.856, 15.792], [3.812, 1.837, 15.851], [7.648, 8.031, 16.021], [5.247, 8.666, 11.913], [2.352, 3.917, 18.082], [4.281, 9.446, 16.495], [9.447, 9.28, 17.921], [9.334, 8.976, 14.139], [5.993, 1.681, 14.899], [1.788, 4.895, 14.79], [4.64, 1.383, 11.205], [1.788, 2.589, 14.646]]}, "structure_after_r2SCAN": {"cell_angstrom": [10.5, 10.5, 29.0], "elements": "Si O Si O O O O O O Si O O Si O O O Si O O O Si O O O Si O O O O O Si O Si Si Si Si Si Si O O O O O Si Si O O O Si O O Si O Si Si O O Si O Si O O O O Si O O O O O Si O O O O Hf O O O O Hf O O Hf O Hf Hf O O O O O Hf O Hf O Hf O Hf Hf Hf O Hf O Hf O Hf O Hf O O Hf O O Hf O Hf O O O O O O Hf Hf Hf Hf O O O O Hf O O O O O O O O O Hf O O Nb O Ca O O Nb O Ca O O Ca O O O O Ca O Ca Ca", "tags": "1101011001111011100000001111101011110001110010010010100110011011100100011222211212221212111121121112121222112221121122111211122112222222111122121111111111111111111", "positions_angstrom": [[7.571, 8.754, 14.322], [9.803, 2.507, 13.762], [9.562, 9.841, 6.583], [10.243, 7.576, 11.851], [8.583, 8.67, 5.974], [10.081, 3.022, 11.294], [1.743, 1.65, 12.206], [3.155, 3.699, 8.138], [9.185, 4.072, 5.878], [2.471, 5.508, 11.231], [2.476, 0.035, 10.324], [1.33, 8.351, 9.79], [8.113, 7.885, 9.668], [2.905, 9.26, 7.87], [4.015, 8.41, 10.113], [6.064, 3.185, 10.299], [2.745, 9.087, 9.494], [1.441, 1.63, 7.573], [7.373, 2.01, 6.057], [2.531, 6.176, 7.588], [7.741, 3.559, 6.509], [5.068, 5.57, 7.867], [2.299, 7.861, 5.647], [6.284, 1.317, 8.329], [2.144, 0.059, 11.966], [1.627, 2.718, 9.84], [9.541, 7.175, 9.358], [5.095, 2.79, 12.684], [6.277, 0.076, 11.254], [8.574, 0.166, 7.599], [7.837, 0.237, 10.933], [7.752, 3.458, 8.164], [7.383, 6.382, 12.397], [7.064, 2.46, 9.224], [6.213, 3.658, 11.946], [9.067, 2.326, 12.377], [7.122, 0.737, 7.072], [2.515, 6.272, 5.97], [0.587, 4.054, 7.593], [3.574, 10.329, 12.636], [7.674, 3.129, 12.374], [3.564, 5.394, 10.044], [2.121, 0.061, 5.669], [1.067, 1.28, 6.004], [0.02, 8.538, 13.118], [4.037, 5.784, 5.493], [10.129, 0.573, 5.67], [1.086, 5.871, 10.48], [3.575, 5.255, 8.422], [0.416, 9.106, 7.094], [6.155, 5.264, 12.168], [7.108, 8.424, 6.673], [8.526, 5.755, 13.27], [5.492, 5.781, 6.307], [1.964, 9.177, 6.544], [8.401, 9.374, 10.264], [6.833, 7.803, 13.146], [1.657, 3.068, 8.31], [7.347, 8.009, 8.233], [1.168, 2.9, 11.338], [7.404, 6.994, 10.828], [6.373, 9.893, 6.514], [2.966, 6.465, 12.454], [2.081, 4.091, 11.967], [0.3, 7.278, 10.354], [0.985, 2.749, 5.295], [1.237, 5.369, 5.422], [8.141, 1.562, 9.992], [6.233, 7.219, 6.041], [6.572, 4.59, 5.981], [0.334, 4.105, 5.992], [8.786, 0.722, 12.176], [3.912, 9.518, 18.856], [2.053, 8.151, 21.432], [0.29, 3.218, 23.248], [3.802, 7.037, 21.719], [5.548, 5.631, 21.234], [0.324, 1.45, 19.551], [3.79, 1.539, 19.585], [7.306, 0.411, 23.184], [5.524, 0.253, 19.154], [3.798, 3.222, 23.246], [0.297, 0.408, 23.19], [3.796, 1.786, 21.721], [7.231, 4.284, 19.28], [0.302, 7.034, 21.726], [9.015, 5.341, 19.139], [7.294, 3.22, 23.244], [7.464, 2.65, 15.734], [9.181, 6.685, 17.583], [0.303, 9.434, 19.468], [0.287, 4.295, 19.381], [9.044, 4.37, 22.821], [1.348, 0.29, 14.889], [5.533, 5.475, 19.057], [2.041, 0.374, 21.236], [9.002, 0.105, 19.091], [5.556, 7.061, 17.642], [7.268, 2.815, 17.733], [2.044, 4.369, 22.821], [2.022, 0.025, 19.205], [5.546, 2.902, 21.426], [0.276, 7.998, 18.027], [3.795, 5.661, 23.187], [0.292, 1.784, 21.719], [3.808, 8.469, 23.248], [7.513, 7.897, 17.652], [0.29, 6.786, 19.628], [5.547, 4.371, 22.815], [7.302, 8.47, 23.245], [5.553, 8.154, 21.424], [3.677, 7.885, 17.46], [9.023, 4.013, 17.556], [9.045, 5.63, 21.24], [2.072, 5.356, 19.123], [3.571, 6.854, 15.539], [9.055, 9.622, 22.817], [9.056, 8.152, 21.432], [3.852, 4.269, 19.4], [1.829, 9.295, 17.399], [5.539, 1.448, 17.565], [0.307, 8.467, 23.253], [0.195, 2.68, 16.0], [3.84, 2.844, 17.908], [0.257, 2.822, 17.908], [7.297, 1.786, 21.715], [5.555, 9.619, 22.816], [7.37, 6.798, 19.514], [3.735, 6.796, 19.469], [5.55, 0.377, 21.234], [7.293, 5.663, 23.193], [7.302, 7.037, 21.72], [3.799, 0.411, 23.189], [2.043, 2.898, 21.436], [9.051, 0.377, 21.229], [2.038, 5.626, 21.238], [1.92, 6.752, 17.599], [7.023, 10.247, 14.45], [2.102, 1.314, 17.668], [0.968, 7.838, 14.253], [0.296, 5.659, 23.198], [2.054, 9.62, 22.821], [7.292, 1.494, 19.571], [9.044, 2.904, 21.427], [2.679, 0.222, 16.075], [0.868, 9.724, 12.42], [9.075, 4.272, 15.069], [5.468, 4.04, 17.491], [9.013, 1.435, 17.657], [2.303, 6.5, 14.309], [7.086, 9.523, 18.821], [9.242, 0.938, 15.363], [3.562, 1.905, 15.698], [7.434, 7.929, 15.684], [5.06, 8.714, 11.961], [2.106, 3.884, 17.65], [4.032, 9.432, 16.033], [9.197, 9.236, 17.513], [9.174, 8.958, 13.89], [5.737, 1.569, 14.759], [1.47, 4.984, 14.667], [4.506, 1.372, 11.018], [1.655, 2.721, 14.438]]}, "run_times": ["melt and quench of 2 cells with the learned potential PET-MAD, 64 runs (163 atoms): 3,437 to 7,328 s each on 4 vCPUs (AMD EPYC).", "r²SCAN relaxation, 128 runs (163 atoms): 124 to 927 s each on 16 vCPUs (AMD EPYC, Intel Xeon).", "HSE06 single point, 4 runs (163 atoms): 582 to 1,084 s each on 16 vCPUs (AMD EPYC, Intel Xeon)."]}